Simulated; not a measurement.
{"formula": "MoSeS", "space_group": "P-6m2", "property": "point defect", "of": {"defect": "Re on Mo's site", "site": ["Mo", "1d", "1/3", "2/3", 0.5]}, "method": {"name": "r²SCAN+rVV10 supercell at one k-point, searched from several starting structures in PBEsol, corrected for its size, and set against HSE06's band edges", "program": "VASP 6.6.1, with our DFT code for the band edges and the permittivity, and pydefect 0.10.1 for the correction", "known_error": "Twenty donors' levels were 0.15 eV from measured ones on average, but the seven deeper than 0.1 eV were 0.4 off and the worst 1.4; formation energies were 0.5 eV off for Schottky and Frenkel pairs, nearly all in halides, and a like calculation of neutral oxygen vacancies was 0.8 eV off."}, "notes": ["Charges from +3 to +1 were calculated, in a supercell of 54 atoms whose images lie 9.7 Å apart. There, at one mean-value k-point, away from Γ, VASP relaxed eleven defect structures with PBEsol, and then, with r²SCAN+rVV10, the best at each charge that the defect held. A relaxation stops, often at its first step in the second functional, once it is predicted to gain under 4 meV more in the first or 8 meV in the second, and that gain is counted. One that runs out of steps may have up to 50 meV left. The size correction (after Kumagai and Oba) uses a static permittivity of 6.4 to 15.8 by axis. Of two sites it is on the one that is lowest at a charge of +3, by 0.74 eV in PBEsol. Its other charges were started only there, and on another site its levels may differ.", "Each charge's spin was chosen at a k-point that splits degenerate levels, and in PBEsol unless another came close there, so a higher one may be the true one. Only the nearest neighbours are listed, so longer bonds may be left out.", "Spin–orbit coupling is left out, though it is strong in the 5d shell of Re, so any level or spin that involves that shell is less sure."], "caution": "Some of these results are doubtful; see the notes after them.", "structure": {"cell": {"a": 3.237, "c": 12.766}, "sites": [["Mo", "1a", 0, 0, 0], ["Mo", "1d", "1/3", "2/3", 0.5], ["Se", "2g", 0, 0, 0.3683], ["S", "2h", "1/3", "2/3", 0.1204]], "relaxed_in": "r²SCAN+rVV10", "starting_structure": "a calculated one from the Alexandria database"}, "values": {"host_band_gap_eV": 0.99, "stable_charges": [1, 0], "further_charges_may_be_stable": true, "transition_levels": [{"charges": "+1/0", "above_valence_band_eV": 0.93, "below_conduction_band_eV": 0.06, "kind": "shallow donor"}], "formation_energy_with_fermi_level_at_valence_band_top_eV": {"+1": -0.35, "0": 0.58}, "formation_energy_with_fermi_level_in_mid_gap_eV": 0.15, "growth_for_these_energies": {"favours_the_defect": "most", "chemical_potentials_from_elements_at_0_K_eV": {"Re": -0.23, "Mo": -1.11}, "in_equilibrium_with": ["the phases into which the crystal would decompose, in its place", "solid MoS₂ from the Materials Project", "solid Mo₃Se₄S₂ from our own calculations", "solid Re₂Se₃S from OQMD"]}}, "ground_state": {"method": "r²SCAN+rVV10", "program": "our DFT code", "energy_above_hull_meV_per_atom": 13, "magnetic_order": "none"}, "notes_on_the_results": {"notes": ["Aligned by the mean electrostatic potential, HSE06's valence-band top lies 0.25 eV below r²SCAN+rVV10's, and its conduction-band bottom 0.06 eV above r²SCAN+rVV10's, whose gap is 0.67 eV with the supercell's settings. Unless it is said below, a deep level stays put while those edges move, so its depth changes by that edge's shift.", "The level (+1/0) is shallow: no supercell had that charge, and a hydrogen-like model with a calculated band mass of 0.61 free-electron masses binds it by roughly 0.061 eV.", "At a charge of +1, it has 6 Se at 2.50 Å, where Mo had 6 Se at 2.51 Å.", "These energies put the crystal 13 meV per atom above its competing phases of other formulas, which is within the functional's error, so it is taken as level with them, which narrows the chemical potentials' range or fixes them.", "Where Re has a partly filled d or f shell, its levels are less sure, since r²SCAN misplaces such a shell. No run was made at a charge of 0, so a deeper state there isn't ruled out. No run was made at a negative charge, since the search stops where PBEsol shows no level of the defect's own for more electrons, so such a state isn't ruled out.", "With the Fermi level less than 0.35 eV above the valence-band top its energy is below zero, so it would form until it had pushed the Fermi level back.", "The remaining notes are on the crystal's structure and ground state.", "At its size, the gap in r²SCAN+rVV10 is typically 20 to 40% too narrow, by our tests, and can be under half the real one."]}, "run_times": {"this_property": ["Our DFT code, r²SCAN single point, 2 runs (6 atoms): 5 s (98 k-points) and 7 s (432 k-points) on 4 vCPUs (AMD EPYC).", "Our DFT code, r²SCAN single point with band energies, 3 runs (6 atoms): from 6 s (300 k-points, bands at 13 k-points) to 13 s (300 k-points, bands at 124 k-points) on 4 vCPUs (AMD EPYC), summing to 30 s.", "Our DFT code, HSE06 single point with band energies (6 atoms, 243 k-points, bands at 2 k-points): 40 s on 16 vCPUs (AMD EPYC).", "Our DFT code, HSE06 single point (6 atoms, 243 k-points): 28 s on 16 vCPUs (AMD EPYC).", "Our DFT code, r²SCAN DFPT Γ-point phonons, permittivity and Born charges with their ground state (6 atoms, 300 k-points, further k-points of its own for the field's response): 24 s on 16 vCPUs (AMD EPYC).", "pydefect, finite-size charge corrections, 16 runs: 2 to 4 s each on 4 vCPUs (AMD EPYC), summing to 38 s.", "Its runs, timed or not, include those on the perfect crystal, and any on an element, but not those behind its hull of competing phases."]}}